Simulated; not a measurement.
{"formula": "LiMgAlH6", "space_group": "P321", "property": "effective masses", "method": {"name": "r²SCAN without spin–orbit coupling or phonons, as the bare bands' conductivity masses, averaged over each edge's carriers at 300 K", "program": "The DFT code and BoltzTraP2 26.3.1", "known_error": "In our tests against HSE06 with spin–orbit coupling, r²SCAN's mean masses were 8% off for the electrons of 12 semiconductors and 13% off for the holes of nine, which were mostly too light."}, "notes": ["A carrier's mass is the harmonic mean over directions.", "The distance to the next band is the least at one k-point, among the states within 0.1 eV of the edge.", "Coordinates of k are in the reciprocal axes of the conventional cell.", "The remaining notes are on the crystal's structure and ground state.", "The gap in r²SCAN is typically 20 to 30% too narrow, by our tests."], "structure": {"cell": {"a": 7.949, "c": 4.348}, "sites": [["Li", "3e", 0.2955, 0, 0], ["Mg", "3f", 0.6374, 0, 0.5], ["Al", "1b", 0, 0, 0.5], ["Al", "2d", "1/3", "2/3", 0.0034], ["H", "6g", 0.0941, 0.8852, 0.2812], ["H", "6g", 0.127, 0.5461, 0.2294], ["H", "6g", 0.2222, 0.7625, 0.7789]], "relaxed_in": "r²SCAN", "starting_structure": "a calculated one from the Materials Project"}, "values": {"electron_mass_mₑ": 0.42, "electron_masses_by_direction_mₑ": {"in the ab plane": 0.56, "along c": 0.28}, "electron_density_of_states_mass_mₑ": 0.43, "effective_density_of_conduction_states_at_300_K_per_cm3": 7.2e+18, "conduction_bottom_at": "Γ", "distance_to_the_next_conduction_band_eV": 1.17, "hole_mass_mₑ": 1.7, "hole_masses_by_direction_mₑ": {"in the ab plane": 2.0, "along c": 1.2}, "hole_density_of_states_mass_mₑ": 4.8, "effective_density_of_valence_states_at_300_K_per_cm3": 2.7e+20, "valence_top_at": "near k = (0.22, 0.28, 0.01)", "distance_to_the_next_valence_band_eV": 0.0}, "ground_state": {"method": "r²SCAN", "program": "dft", "energy_above_hull_meV_per_atom": 0, "magnetic_order": "none"}, "run_times": {"this_property": ["r²SCAN single point with band energies, 6 runs (27 atoms, 36 k-points): from 7 s (bands at 37 k-points) to 19 s (bands at 320 k-points) on 16 vCPUs (AMD EPYC), summing to 76 s.", "r²SCAN single point with band energies (27 atoms, 36 k-points, bands at 1 k-point): 8 s on 4 vCPUs (AMD EPYC).", "BoltzTraP2, band interpolation and Boltzmann transport (27 atoms, 7 bands, 573 irreducible k-points): 17 s on 4 vCPUs (AMD EPYC).", "Together these used 22 vCPU-minutes."]}}